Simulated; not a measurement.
{"formula": "Nb4Mn5Al", "space_group": "P4/mmm", "property": "electric field gradients and quadrupole couplings", "method": {"name": "r²SCAN", "program": "dft", "known_error": "In our tests on 74 crystals, none a known magnet or with a U, 83 quadrupole couplings lay typically 10% from the measured ones, but small ones can be far off, and in four salts with nearly degenerate d orbitals Fe's Mössbauer splittings were mostly 1.6 to 3 times too large."}, "notes": ["The gradients are for atoms at rest. Vzz is the tensor's principal value of largest size. A coupling is the size of eQVzz/h, for the isotope's tabulated quadrupole moment Q (Stone, IAEA, INDC(NDS)-0833, 2021). A site's number counts its element's sites in the structure's order.", "The gradients are those of the magnetic state, whose order, uneven filling of the orbitals or slight distortion can give a site a gradient or an asymmetry that the structure's symmetry forbids. Where it makes a site's atoms differ, the largest is given. An NQR line leaves out the hyperfine field of that order, which would split it.", "The remaining notes are on the crystal's structure and ground state.", "r²SCAN can give a metal moments that are too large, or that the real one lacks, and can choose the wrong order.", "r²SCAN's large moments on Mn made several metals' volumes over 5% too large in our tests."], "caution": "The crystal's structure or ground state is in some doubt; see the notes after the results.", "values": {"sites": {"Nb1": {"Vzz_1e21_V_per_m2": -0.61, "asymmetry": 0.0, "isotope": "93Nb", "quadrupole_coupling_size_MHz": 4.74, "highest_NQR_line_MHz": 0.79}, "Nb2": {"Vzz_1e21_V_per_m2": 1.95, "asymmetry": 0.0, "isotope": "93Nb", "quadrupole_coupling_size_MHz": 15.1, "highest_NQR_line_MHz": 2.51}, "Mn1": {"Vzz_1e21_V_per_m2": -0.28, "asymmetry": 0.0, "isotope": "55Mn", "quadrupole_coupling_size_MHz": 2.2, "highest_NQR_line_MHz": 0.661}, "Mn2": {"Vzz_1e21_V_per_m2": 0.05, "asymmetry": 0.0, "isotope": "55Mn", "quadrupole_coupling_size_MHz": 0.368, "highest_NQR_line_MHz": 0.11}, "Mn3": {"Vzz_1e21_V_per_m2": -0.46, "asymmetry": 0.0, "isotope": "55Mn", "quadrupole_coupling_size_MHz": 3.66, "highest_NQR_line_MHz": 1.1}, "Al": {"Vzz_1e21_V_per_m2": -0.67, "asymmetry": 0.0, "Vzz_axis": "along c", "isotope": "27Al", "quadrupole_coupling_size_MHz": 2.38, "highest_NQR_line_MHz": 0.714}}}, "structure": {"cell": {"a": 3.056, "c": 15.652}, "sites": [["Nb", "2g", 0, 0, 0.0973], ["Nb", "2g", 0, 0, 0.2918], ["Mn", "1c", 0.5, 0.5, 0], ["Mn", "2h", 0.5, 0.5, 0.1955], ["Mn", "2h", 0.5, 0.5, 0.4012], ["Al", "1b", 0, 0, 0.5]], "relaxed_in": "r²SCAN", "starting_structure": "a calculated one from the Alexandria database"}, "ground_state": {"method": "r²SCAN", "program": "dft", "energy_above_hull_meV_per_atom": 104, "magnetic_order": "ferromagnetic", "kind_of_order_is_decided_in_this_method": false}, "notes_on_the_results": {"notes": ["By Löwdin's projections, Al's p orbital along the axis of Vzz holds 1.00 electrons, and the two across it 0.87 each on average. These counts move charge from anions to cations, so they compare only between sites with like neighbours, and to about 0.03 electron. In our tests an imbalance of under 0.2 electron followed the gradient poorly.", "At Nb1, Nb2, Mn1, Mn2 and Mn3, a coarser mesh of k-points may change the gradient by up to a quarter, or by 0.04 × 10²¹ V/m² where it is small.", "The remaining notes are on the crystal's structure and ground state.", "The magnetic order is undecided, since the lowest states are too close to rank with confidence."]}, "run_times": {"this_property": ["r²SCAN single point with electric field gradients, 2 runs (10 atoms, spin-polarised): 46 s (1,350 k-points) and 94 s (2,700 k-points) on 16 vCPUs.", "r²SCAN single point (10 atoms, 576 k-points, spin-polarised): 88 s on 4 vCPUs (AMD EPYC).", "Together these used 43 vCPU-minutes."]}}